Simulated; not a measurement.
{"formula": "YRhCu2", "space_group": "I4/mmm", "property": "plasma frequency and Fermi velocity", "method": {"name": "r²SCAN", "program": "The DFT code and BoltzTraP2 26.3.1", "known_error": "In our tests on 28 metals, its plasma frequencies missed the measured ones by 13% in the median and were mostly too high, most of all in the magnets Fe and FeSn, at 1.7 and 2.6 times the measured."}, "notes": ["BoltzTraP2 interpolated the bands from 278 irreducible k-points. The sums over the Fermi surface are at 300 K, without spin–orbit coupling. The plasma frequency is Drude's, unscreened. All electrons are taken to have one mean free path λ, which isn't calculated. Correlations that make electrons heavier are left out."], "structure": {"cell": {"a": 3.857, "c": 8.388}, "sites": [["Y", "2a", 0, 0, 0], ["Rh", "2b", 0, 0, 0.5], ["Cu", "4d", 0, 0.5, 0.25]], "relaxed_in": "r²SCAN", "starting_structure": "a calculated one from the Alexandria database"}, "values": {"plasma_frequency_eV": 4.1, "rms_fermi_velocity_1e5_m_per_s": 6.4, "resistivity_times_mean_free_path_1e-16_ohm_m2": 19.7, "lowest_plasma_frequency_eV": 4.03, "highest_plasma_frequency_eV": 4.23, "resistivity_times_mean_free_path_along_best_axis_1e-16_ohm_m2": 18.1, "resistivity_times_mean_free_path_along_worst_axis_1e-16_ohm_m2": 20.6}, "ground_state": {"method": "r²SCAN", "program": "dft", "energy_above_hull_meV_per_atom": 112, "magnetic_order": "none"}, "notes_on_the_results": {"notes": ["The plasma frequency is 4.03 eV in the ab plane and 4.23 along c, with a root mean square of 4.10. On their own k-mesh, these sums have 0.24 states per eV and atom at the Fermi level.", "The resistivity times λ is 20.6 × 10⁻¹⁶ Ω m² in the ab plane and 18.1 along c, with a harmonic mean of 19.7."]}, "run_times": {"this_property": ["r²SCAN single point with band energies, 3 runs (4 atoms, 800 k-points): from 8 s (bands at 278 k-points) to 12 s (bands at 320 k-points) on 4 vCPUs, summing to 30 s.", "BoltzTraP2, band interpolation and Boltzmann transport, 2 runs (4 atoms, 2 bands): 6 s (278 irreducible k-points) and 8 s (114 irreducible k-points) on 4 vCPUs (AMD EPYC).", "Together these used 2.9 vCPU-minutes."]}}